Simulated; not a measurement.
{"formula": "In6SbO12", "space_group": "R-3", "property": "magnetic ground state among collinear orders", "method": {"name": "r²SCAN", "program": "dft", "known_error": "On oxides and halides that come out as metals without a U in our tests, it told rightly whether a magnet has a net moment or is an antiferromagnet in 25 of 44, and gave moments to 32 of 38 that have no magnetic order. Its competing phases and elements may have used any of our builds. Put on one zero, their energies agreed within 0.13 meV per atom in nine of ten, but about one magnetic run in fifty ended in another state."}, "notes": ["The moments are spins alone, and a site's is that within a sphere whose radius is about 0.4 of its atom's shortest bond.", "A label such as O1 counts that element's sites, in the structure's order.", "The values with spin–orbit coupling rest on a further run, with no atom moved and the spins started along c. All the others leave it out.", "r²SCAN can give a metal moments that are too large, or that the real one lacks, and can choose the wrong order."], "caution": "Some of these results are doubtful; see the notes after them.", "values": {"magnetic_order": "ferromagnetic", "kind_of_order_is_decided_in_this_method": true, "net_moment_μB_per_formula_unit": 1.0, "magnetisation_T": 0.05, "site_moments_μB": {"O1": 0.13, "O2": 0.03}, "spin_polarisation_at_fermi_level_percent": -96, "whole_band_gap_of_the_insulating_spin_eV": 2.2, "with_spin_orbit": {"net_spin_moment_μB_per_formula_unit": 1.0}, "without_it_on_the_same_k_points": {"net_spin_moment_μB_per_formula_unit": 1.0}, "list_of_orders": [{"order": "parallel spins", "energy_meV_per_magnetic_atom": 0}, {"order": "no moments", "energy_meV_per_magnetic_atom": 10.0}]}, "structure": {"cell": {"a": 9.501, "c": 8.965}, "sites": [["In", "18f", 0.0416, 0.2552, 0.6491], ["Sb", "3a", 0, 0, 0], ["O", "18f", 0.0271, 0.2195, 0.3969], ["O", "18f", 0.0312, 0.1926, 0.885]], "relaxed_in": "r²SCAN", "starting_structure": "a calculated one from the Alexandria database"}, "ground_state": {"method": "r²SCAN", "program": "dft", "energy_above_hull_meV_per_atom": 68}, "notes_on_the_results": {"notes": ["By their coarse meshes of k-points, the list's energies can be several meV off.", "The polarisation is averaged over about 0.1 eV, and is negative since it favours the minority spin.", "This is the lowest state found from seven collinear starts. The list's distances and energies, per magnetic atom, are from rougher runs with fewer k-points, on the structure relaxed from parallel spins. With the two compared states relaxed and with the full k-points, the best other state lies 9.5 meV per magnetic atom higher. The atoms that count as magnetic here are half of the O.", "The ground state's Fermi level lies about 0.1 eV below a gap of about 1.9 eV, with 1 hole between them for every 19 atoms. It is a half-metal, with its gap in the majority spin. The crystal's carriers and moments are those of holes in its anions' p bands. A functional without exact exchange spreads such holes too far, and so can a hybrid on the same symmetric structure. A real crystal would probably trap them, on single anions or in bonds between two, and not be a magnetic metal."]}}